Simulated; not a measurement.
{"material": "amorphous Si₃₉Se₆₁", "family": "infrared chalcogenide glasses", "design": {"base": "Se", "second": "Si", "second_percent": 39, "third": null, "third_percent": 0, "fourth": null, "fourth_percent": 0}, "nominal_atomic_percent": {"Se": 61.0, "Si": 39.0}, "method": "One cell of this glass, which learned potentials quenched from the melt and DFT then relaxed. One cell's values scatter about the glass's. The melts were cooled under a load, which was chosen to bring six trial glasses near their measured densities. So fast a quench leaves more disorder than a real glass has, and the composition may really crystallise or unmix. VASP then calculated the cells in r²SCAN+rVV10 at one k-point, without spin. A cell counts as relaxed if no force is over 0.15 eV/Å. A learned potential proposes how the ions follow a strain or a field, and directions in which it slides are pinned. That can leave one cell's modulus a fifth too high. The moduli are Voigt's averages, an upper bound. Neighbours are counted within 0.4 Å of the sum of their covalent radii but not across four-membered rings, and their means are over the atoms. The mean bond length averages each kind of bond's median. The formation energy is from the elements' crystals and molecules, whose runs had their own cutoff and k-meshes, with no correction. The electrons' responses are plain r²SCAN's. The spectrum is of independent electrons on a finer mesh, with the empty bands raised by HSE06's shift. Tauc's line is fitted where α is 100,000 to 400,000 per cm. The index is at 1550 nm, from that spectrum alone. The index leaves out the defects' absorption, below the Tauc gap or under 0.25 eV in r²SCAN. A nearly gapless cell's index can be a fifth from the others'.", "check_against_measurements": {"summary": "Against measurements on chalcogenide films and glasses, this method's mean error, and its root-mean-square error in a change, were: density 3% low and 4% (32 cases, and 1 with no value); Young's modulus 14% low and 20% (32 cases); index 7% high and 11% (18 cases); dielectric constant κ 4% high and 24% (8 cases, and 2 with no value); Tauc gap 22% low and 29% (27 cases). Over amorphous materials of all sorts, they were 1% high and 2% for 50 bond lengths, and 1% high and 13% for 53 coordination numbers. Between like materials the Tauc gap did no better than predicting no change. There were too few cases to judge dielectric constant κ. No formation energy or thermal conductivity was compared.", "properties": {"density": {"bar": "met", "least_change_taken_as_resolved": "10%"}, "Young's modulus": {"bar": "missed, with an error in a change of 20%, against a bar of 13% and 44% for predicting no change", "least_change_taken_as_resolved": "22%"}, "refractive index": {"bar": "missed, with an error in a change of 11%, against a bar of 3.5% and 22% for predicting no change", "least_change_taken_as_resolved": "13%"}, "mean bond length": {"bar": "missed, with an error in a change of 2.7% among films, against a bar of 2% and 22% for predicting no change", "least_change_taken_as_resolved": "4%"}, "mean coordination number": {"bar": "missed, with an error in a change of 13% (15% among films), against a bar of 10% and 69% for predicting no change", "least_change_taken_as_resolved": "17%"}}, "failed": {"Tauc gap, between like materials": "an error in a change of 29%, against a bar of 9% and 24% for predicting no change"}}, "atoms_in_the_cell": {"Se": 61, "Si": 39}, "density_g_per_cm3": 3.113, "youngs_modulus_gpa": 15.844, "mean_coordination": 2.78, "mean_bond_length_angstrom": 2.301, "formation_energy_ev_per_atom": -0.369, "bulk_modulus_gpa": 12.83, "shear_modulus_gpa": 6.121, "failures": [], "structure_from_the_learned_potential": {"cubic_cell_side_angstrom": 14.608, "positions_angstrom": {"Se": [[12.241, 5.763, 0.907], [12.894, 6.715, 6.017], [0.641, 3.563, 0.012], [6.685, 13.75, 5.04], [8.07, 0.043, 1.448], [5.568, 14.36, 13.648], [0.55, 6.938, 13.591], [0.27, 9.999, 5.586], [5.126, 7.431, 13.043], [9.349, 3.385, 1.433], [9.516, 8.755, 13.881], [6.44, 3.758, 13.261], [3.337, 9.362, 8.131], [3.582, 1.084, 11.212], [1.682, 6.311, 6.348], [1.393, 11.934, 2.657], [12.8, 2.52, 10.759], [14.31, 8.61, 8.771], [10.89, 5.194, 8.713], [2.004, 1.769, 7.846], [9.095, 14.234, 12.038], [2.884, 4.611, 12.005], [0.292, 0.54, 1.946], [12.311, 2.905, 3.27], [11.806, 12.141, 4.633], [5.916, 1.366, 8.135], [6.972, 10.956, 0.412], [6.003, 6.469, 4.866], [9.216, 12.47, 7.343], [7.446, 4.784, 7.476], [5.682, 5.062, 10.091], [12.799, 12.07, 8.18], [8.615, 8.705, 3.087], [4.76, 12.705, 2.125], [8.735, 2.773, 10.179], [8.702, 7.493, 10.491], [3.163, 0.372, 4.406], [5.33, 12.638, 8.026], [14.585, 5.443, 9.369], [7.133, 5.972, 1.284], [6.774, 11.776, 11.18], [2.372, 11.056, 11.009], [10.428, 9.263, 6.654], [4.864, 8.553, 2.081], [10.184, 4.781, 12.467], [11.522, 13.702, 0.285], [0.076, 13.906, 5.623], [13.348, 3.233, 6.988], [2.12, 13.383, 13.77], [12.111, 7.734, 11.382], [0.387, 14.191, 10.378], [4.329, 10.715, 4.981], [12.139, 2.203, 14.088], [10.419, 10.892, 10.744], [9.69, 5.342, 4.622], [6.895, 9.334, 7.63], [13.611, 11.549, 12.465], [6.784, 2.798, 4.382], [3.518, 5.244, 1.129], [9.531, 1.596, 6.884], [12.444, 10.458, 1.22]], "Si": [[2.428, 0.211, 9.478], [6.654, 3.213, 11.047], [8.071, 10.711, 4.093], [6.82, 13.994, 11.738], [5.115, 6.805, 0.624], [11.15, 11.435, 6.71], [9.809, 12.22, 3.473], [2.045, 5.232, 14.01], [10.583, 11.835, 1.223], [3.1, 13.133, 8.01], [7.538, 4.801, 5.205], [14.552, 10.635, 7.784], [5.022, 10.548, 7.168], [13.766, 5.159, 13.925], [7.859, 2.608, 8.072], [6.698, 7.475, 2.928], [10.093, 3.34, 3.59], [0.082, 7.978, 6.602], [12.28, 3.887, 12.546], [2.133, 14.589, 6.406], [0.615, 13.149, 0.872], [1.233, 13.988, 3.661], [10.132, 8.841, 11.689], [6.506, 13.148, 0.737], [8.483, 10.477, 6.435], [8.497, 14.202, 3.685], [5.023, 5.279, 12.251], [8.816, 1.745, 4.684], [5.751, 1.145, 10.436], [13.238, 12.22, 0.016], [10.55, 6.204, 10.716], [2.042, 11.191, 8.726], [8.892, 11.958, 12.05], [5.988, 11.89, 3.91], [0.965, 12.598, 11.942], [9.081, 10.972, 14.192], [14.348, 5.303, 7.076], [12.829, 4.055, 9.086], [11.59, 3.593, 1.205]]}}, "structure_relaxed_by_dft": {"cubic_cell_side_angstrom": 14.665, "positions_angstrom": {"Se": [[12.502, 5.548, 0.973], [12.884, 6.775, 5.958], [0.819, 3.458, 14.338], [6.622, 13.755, 5.07], [7.958, 0.008, 1.489], [5.544, 14.363, 13.683], [0.573, 6.893, 13.595], [0.157, 10.154, 5.583], [5.48, 7.423, 13.136], [9.477, 3.218, 1.296], [9.584, 8.813, 14.022], [6.545, 3.68, 13.272], [3.189, 9.479, 8.189], [3.685, 1.185, 11.207], [1.618, 6.508, 6.331], [1.281, 12.06, 2.664], [12.893, 2.576, 10.722], [14.158, 8.741, 8.741], [10.996, 5.331, 8.8], [2.049, 1.836, 7.862], [9.129, 14.253, 12.171], [3.077, 4.873, 11.849], [0.451, 0.69, 1.946], [12.332, 2.667, 3.249], [11.722, 12.264, 4.697], [6.072, 1.282, 8.17], [6.985, 10.963, 0.413], [6.136, 6.427, 4.979], [9.114, 12.498, 7.425], [7.678, 4.7, 7.483], [5.959, 5.081, 10.119], [12.742, 12.206, 8.195], [8.619, 8.749, 3.143], [4.701, 12.645, 2.119], [8.921, 2.698, 10.187], [8.793, 7.505, 10.653], [3.21, 0.327, 4.481], [5.231, 12.684, 8.136], [0.028, 5.548, 9.349], [7.233, 5.871, 1.411], [6.844, 11.803, 11.217], [2.083, 11.133, 11.06], [10.365, 9.331, 6.705], [4.916, 8.448, 2.115], [10.267, 4.729, 12.556], [11.443, 13.903, 0.62], [0.051, 14.069, 5.624], [13.407, 3.346, 7.002], [2.091, 13.397, 13.826], [12.204, 7.733, 11.574], [0.408, 14.472, 10.476], [4.25, 10.772, 5.028], [12.357, 2.098, 14.049], [10.461, 10.89, 10.835], [9.744, 5.228, 4.455], [6.778, 9.394, 7.708], [13.396, 12.096, 12.514], [6.821, 2.722, 4.445], [3.635, 5.158, 0.939], [9.652, 1.49, 6.84], [12.47, 10.62, 1.185]], "Si": [[2.453, 0.309, 9.531], [6.831, 3.17, 11.051], [8.004, 10.714, 4.164], [6.86, 14.018, 11.808], [5.262, 6.739, 0.629], [11.069, 11.521, 6.764], [9.733, 12.216, 3.533], [2.149, 5.234, 13.875], [10.548, 11.904, 1.298], [3.021, 13.237, 8.092], [7.646, 4.725, 5.218], [14.485, 10.769, 7.783], [4.912, 10.625, 7.222], [13.91, 5.062, 13.903], [8.026, 2.515, 8.091], [6.76, 7.419, 3.005], [10.115, 3.172, 3.488], [14.613, 8.115, 6.574], [12.374, 3.853, 12.561], [2.114, 0.016, 6.455], [0.586, 13.327, 0.884], [1.248, 14.112, 3.682], [10.229, 8.861, 11.836], [6.449, 13.135, 0.734], [8.391, 10.505, 6.506], [8.423, 14.177, 3.705], [5.249, 5.307, 12.264], [8.841, 1.642, 4.68], [5.868, 1.129, 10.47], [13.188, 12.507, 0.106], [10.644, 6.216, 10.855], [1.897, 11.315, 8.764], [8.94, 11.973, 12.141], [5.936, 11.894, 3.928], [0.839, 12.812, 11.999], [9.114, 11.029, 14.29], [14.383, 5.431, 7.057], [12.929, 4.165, 9.106], [11.738, 3.401, 1.16]]}}, "run_times": ["melt and quench on a learned NEP in LAMMPS, and an anneal on PET-MAD-S 1.6, 6 runs (100 atoms): 1,031 to 1,505 s each on 4 vCPUs (AMD EPYC).", "r²SCAN+rVV10 relaxation in VASP, 6 runs (100 atoms): 399 to 1,970 s each on 16 vCPUs (AMD EPYC, Intel Xeon).", "r²SCAN response to a field in VASP, 4 runs (100 atoms): 1,437 to 5,219 s each on 16 vCPUs (AMD EPYC, Intel Xeon).", "r²SCAN+rVV10 force constants in VASP, 4 runs (100 atoms): 673 to 1,592 s each on 16 vCPUs (AMD EPYC, Intel Xeon).", "r²SCAN+rVV10 elastic constants in VASP, 6 runs (100 atoms): 1,010 to 1,741 s each on 16 vCPUs (AMD EPYC).", "HSE06 levels in VASP, 4 runs (100 atoms): 133 to 273 s each on 16 vCPUs (AMD EPYC).", "r²SCAN optical spectrum in VASP, 4 runs (100 atoms): 371 to 1,166 s each on 16 vCPUs (AMD EPYC)."]}